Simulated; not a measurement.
{"formula": "TlMnCl3", "space_group": "Pm-3m", "property": "the elastic constants, and the bulk, shear and Young's moduli", "method": {"name": "small strains, starting from the crystal as relaxed in r²SCAN", "program": "our DFT code", "run_in": "r²SCAN", "as_run": ["Our DFT code strained the relaxed crystal, in r²SCAN."], "in_general": "The cell is strained slightly along each independent direction, its atoms are relaxed, and the elastic constants are read from the stresses, in the ground state's own method and magnetic order. The moduli are Hill's means for a dense polycrystal at 0 K. They say how a perfect crystal gives at first, and nothing of when it yields or breaks. Our DFT code, VASP or ABINIT gives the forces and stresses, and our own scripts fit the constants to them. Outside our DFT code they also relax the atoms, and they correct VASP's stress for its cutoff."}, "notes": ["Our DFT code strained the relaxed crystal, in r²SCAN."], "structure": {"cell": {"a": 5.003}, "sites": [["Tl", "1a", 0, 0, 0], ["Mn", "1b", 0.5, 0.5, 0.5], ["Cl", "3c", 0, 0.5, 0.5]], "relaxed_in": "r²SCAN", "starting_structure": "a calculated one from the Materials Project"}, "values": {"bulk_modulus_in_GPa": 39, "shear_modulus_in_GPa": 19, "Young's_modulus_in_GPa": 50}, "notes_on_the_results": {"notes": ["Elastic constants in GPa (atoms relaxed under strains of about 1%): C₁₁ = 67.6, C₁₂ = 25.1, C₄₄ = 18.0.", "A polycrystal, by Hill's mean: bulk modulus 39.3 GPa, shear modulus 19.3 GPa, Young's modulus 49.7 GPa, Poisson's ratio 0.29."]}, "run_times": {"this_calculation": ["Our DFT code, r²SCAN relaxation in a fixed cell for the elastic constants, 2 runs (10 atoms, 4×4×4 k-mesh, spin-polarised, 1 step): 5 to 6 s each on 16 vCPUs.", "Our DFT code, r²SCAN relaxation in a fixed cell for the elastic constants (10 atoms, 4×4×4 k-mesh, spin-polarised, 1 step): 8 s on 4 vCPUs (AMD EPYC).", "Together these used 3.5 vCPU-minutes."]}}